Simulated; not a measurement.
{"formula": "Zn2TeSe", "space_group": "Cm", "property": "point defect", "of": {"defect": "Te on Zn's site", "site": ["Zn", "2a", 0.2363, 0, 0.7482]}, "method": {"name": "HSE06 supercell at one k-point, with the atoms held where r²SCAN+rVV10 left them after a search in PBEsol, and corrected for its size", "program": "VASP 6.6.1, with our DFT code for the band gap and the permittivities, and pydefect 0.10.1 for the correction", "known_error": "This sort of defect wasn't checked systematically, but donors' levels deeper than 0.1 eV were 0.3 eV from measured ones on average, and anion vacancies' 0.5 eV."}, "notes": ["Charges from +4 to −2 were calculated, in a supercell of 48 atoms whose images lie 11.0 Å apart. There, at one mean-value k-point, away from Γ, VASP relaxed 30 defect structures with PBEsol, and then, with r²SCAN+rVV10, the best at each charge that the defect held. A relaxation stops, often at its first step in the second functional, once it is predicted to gain under 4 meV more in the first or 8 meV in the second, and that gain is counted. One that runs out of steps may have up to 50 meV left. The size correction (after Kumagai and Oba) uses a static permittivity of 9.9 to 10.1 by axis. Of three sites it is on the one that is lowest at a charge of +4, by 0.03 and 0.31 eV in PBEsol. Its other charges were started only there, and on another site its levels may differ. Of the four sites that Zn has, only three were calculated.", "Only the nearest neighbours are listed, so longer bonds may be left out.", "The remaining notes are on the crystal's structure and ground state.", "The gap in r²SCAN+rVV10 is typically 20 to 30% too narrow, by our tests.", "With spin–orbit coupling a gap in r²SCAN+rVV10 is usually too narrow, so it needn't be nearer the real one than the gap without."], "caution": "Some of these results are doubtful; see the notes after them.", "values": {"host_band_gap_eV": 2.1, "stable_charges": [2, 1, 0, -1, -2], "transition_levels": [{"charges": "+2/+1", "above_valence_band_eV": 0.19, "below_conduction_band_eV": 1.91}, {"charges": "+1/0", "above_valence_band_eV": 0.67, "below_conduction_band_eV": 1.43}, {"charges": "0/-1", "above_valence_band_eV": 1.6, "below_conduction_band_eV": 0.51}, {"charges": "-1/-2", "above_valence_band_eV": 1.69, "below_conduction_band_eV": 0.41}]}, "structure": {"cell": {"a": 13.736, "b": 4.154, "c": 7.17, "beta": 100.22}, "sites": [["Zn", "2a", 0, 0, 0], ["Zn", "2a", 0.2363, 0, 0.7482], ["Zn", "2a", 0.4827, 0, 0.4668], ["Zn", "2a", 0.7463, 0, 0.2215], ["Te", "2a", 0.4301, 0, 0.8009], ["Te", "2a", 0.6761, 0, 0.54], ["Se", "2a", 0.1819, 0, 0.0543], ["Se", "2a", 0.9276, 0, 0.2906]], "relaxed_in": "r²SCAN+rVV10", "starting_structure": "a calculated one from the Alexandria database"}, "ground_state": {"method": "r²SCAN+rVV10", "program": "our DFT code", "energy_above_hull_meV_per_atom": 18, "magnetic_order": "none"}, "notes_on_the_results": {"notes": ["VASP then ran HSE06 on five of the defect's structures and on the perfect cell, with the atoms held. Those are the states that were stable in r²SCAN or might become so, and the hybrid hasn't tested any other charge. The valence-band top is the perfect cell's highest level, moved by r²SCAN's step from its k-point to the true top, and the gap of 2.1 eV is HSE06's by our DFT code. These values leave out spin–orbit coupling, which narrows the ground state's gap by 0.17 eV.", "As the Fermi level rises through the gap, the defect's charge goes from +2 to +1, then 0, then −1, then −2. (+2/+1) lies 0.19 eV above the valence-band top and 1.91 eV below the conduction-band bottom. (+1/0) lies 0.67 eV above the valence-band top and 1.43 eV below the conduction-band bottom. (0/−1) lies 1.60 eV above the valence-band top and 0.51 eV below the conduction-band bottom. (−1/−2) lies 1.69 eV above the valence-band top and 0.41 eV below the conduction-band bottom.", "Counting from the valence-band top, the study from r²SCAN+rVV10's energies, in the same gap, has (+2/+1) at 0.14 eV; (+1/0) at 0.72 eV; (0/−1) at 1.42 eV; (−1/−2) at 1.68 eV.", "At a charge of +2, it has 3 Te at 2.84 to 2.91 Å and 1 Se at 2.84 Å, where Zn had 1 Se at 2.44 Å and 3 Te at 2.61 Å. At a charge of +1, with one unpaired electron and 85% of the atoms' spin on two Te, it has 3 Te at 2.81 to 3.29 Å and 1 Se at 2.84 Å, where Zn had 1 Se at 2.44 Å and 3 Te at 2.61 Å, and lies 0.6 Å off the site. At a charge of 0, it has 2 Te at 2.80 Å and 1 Se at 2.83 Å, where Zn had 1 Se at 2.44 Å and 3 Te at 2.61 Å (of which 1 Te is now 3.58 Å away), and lies 0.9 Å off the site. At a charge of −1, with one unpaired electron and 77% of the atoms' spin on two Te, it has 1 Se at 2.63 Å, 1 Zn at 2.73 Å and 2 Te at 3.00 to 3.26 Å, where Zn had 1 Se at 2.44 Å and 3 Te at 2.61 Å (of which 1 Te is now 3.56 Å away), and lies 1.3 Å off the site, and one Se atom has moved 1.1 Å away from the defect's site. At a charge of −2, it has 1 Se at 2.64 Å, 2 Zn at 2.66 to 2.80 Å and 1 Te at 3.01 Å, where Zn had 1 Se at 2.44 Å and 3 Te at 2.61 Å (of which 2 Te are now 3.57 Å away), and lies 1.5 Å off the site, and one Se atom has moved 1.3 Å away from the defect's site.", "That near the valence-band top, and at so high a charge, (+2/+1) may not lie in the gap at all, given the error of the correction for the cell's size.", "The charge −1 is stable by only 0.04 eV, which is within this method's error, so it may not be stable at all.", "Another form of this crystal is 4 meV per atom lower, so this one may be unstable to a distortion that this supercell can't hold."]}, "run_times": {"this_property": ["Our DFT code, r²SCAN single point, 2 runs (8 atoms): 9 s (60 k-points) and 20 s (192 k-points) on 4 vCPUs (AMD EPYC).", "Our DFT code, r²SCAN single point with band energies, 4 runs (8 atoms): from 11 s (60 k-points, bands at 15 k-points) to 27 s (60 k-points, bands at 108 k-points) on 4 vCPUs (AMD EPYC), summing to 63 s.", "Our DFT code, HSE06 single point with band energies (8 atoms, 64 k-points, bands at 1 k-point): 72 s on 16 vCPUs (AMD EPYC).", "Our DFT code, r²SCAN DFPT Γ-point phonons, permittivity and Born charges with their ground state (8 atoms, 80 k-points, 480-point k-mesh for the density and further k-points of its own for the field's response): 2.2 min on 16 vCPUs (AMD EPYC).", "pydefect, finite-size charge corrections, 33 runs: 2 to 3 s each on 4 vCPUs, summing to 75 s.", "Its runs, timed or not, include those on the perfect crystal, and the semilocal search for the defect's structures."]}}